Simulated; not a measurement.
{"title": "The residual resistivity of CoSi2 (fluorite) with B on sites of Si, 5.8 for each 100 of all its sites, which is 9% of its Si sites", "composition, at.%": {"Co": 33.3, "Si": 60.9, "B": 5.8}, "the perfect crystal": "CoSi2 (fluorite), Fm-3m (225)", "series": ["The residual resistivity of CoSi2 (fluorite) with B on sites of Si", "The residual resistivity of CoSi2 (fluorite) with defects, about 6 for each 100 of all the crystal's sites", "The residual resistivity of silicides with B on sites of Si, about 6 for each 100 of all the crystal's sites"], "method": "The Kubo–Greenwood formula, summed by our own script on the levels and velocities of plane-wave PAW DFT in VASP 6.6.1, in r²SCAN, PBEsol and LDA, all on structures that PBEsol relaxed at 520 eV on 2×2×2 k-points. Each method has one self-consistent run on each cell, on 8 other inequivalent k-points, at 400 eV, with a Gaussian smearing of 0.1 eV and the PBE PAW datasets B, Si and Co. These cells have no spin, since PBEsol, begun with parallel moments, had kept none over 0.15 μB by the end of its relaxation, though its iterations can lose weak ones. A periodic cell conducts perfectly by itself, so each one's conductivity, as a mean over directions, was summed with an added scattering rate η of 0.1 to 0.5 eV (a Lorentzian's half width), and fitted to 1/(ρ + aη) + cη. The result is the cells' mean ρ, and the extrapolation is our own. The atoms are at rest, so it leaves out phonons, as well as grain boundaries, surfaces, spin–orbit coupling and localisation beyond the cell.", "structures found by": "Three supercells of different shapes each had 69 Co and 138 Si sites. In each, 12 random Si atoms were replaced by B. Each cell was shaken and relaxed on the learned potential PET-MAD, and PBEsol then relaxed its atoms and its cell. The disorder is frozen in, and wasn't annealed. We didn't calculate whether the crystal would hold so much, or would hold it in this form, so a real film may instead have other defects, clusters or a second phase.", "our tests": "We compared about 680 of our results with about 3 defects for each 100 sites, in PBEsol, with the dilute limit by another method and program, which they needn't match exactly. In hosts with ample carriers, about 530 defects with no spin gave a median of 0.99 times that limit, with four fifths between 0.78 and 1.22 times, and all between 0.3 and 2.5. Another 70 weak scatterers, whose limit is under 5 µΩ·cm, gave 0.8 to 2.3 times, and 34 that were run with spin 0.2 to 1.9. In semimetals and other hosts with few carriers, 46 gave 0.1 to 3.3 times. That leaves out the cases that we call unresolved and ten whose guests lay in another place, and no larger amount was compared. The functionals share these errors, so their spread is no bound on them.", "lab check": "This method narrowly passed its lab check on crystals. r²SCAN (or PBEsol, for three with moments) was off by a factor of 1.32 on average, where our limit for passing is 1.35, against the measured residual resistivities of 21 crystals with 2 to 26% of vacancies or solutes. It gave 0.6 to 1.3 times the measured value, but 3.5 times for one nitride whose perfect crystal is unstable. It put in the right order all ten pairs that differ only in amount, and whose measured values differ by over 20%. None had interstitials or exchanged atoms, and none was of NiAl, TiN, Ru, Mo, Rh or Ir.", "doubts": ["Some of these results are doubtful; see the notes after them."], "results": {"r²SCAN": {"the residual resistivity, in µΩ·cm": 141, "the same from each cell alone, µΩ·cm": [126, 145, 152], "the same from η of 0.2 to 0.6 eV, µΩ·cm": 145, "the same for the perfect crystal, which should give zero, µΩ·cm": 0.3, "states at the Fermi level, per eV and atom": 0.3, "the perfect crystal's states there": 0.31}, "PBEsol": {"the residual resistivity, in µΩ·cm": 134, "the same from each cell alone, µΩ·cm": [123, 138, 142], "the same from η of 0.2 to 0.6 eV, µΩ·cm": 138, "the same for the perfect crystal, which should give zero, µΩ·cm": 0.4, "states at the Fermi level, per eV and atom": 0.32, "the perfect crystal's states there": 0.34}, "LDA": {"the residual resistivity, in µΩ·cm": 133, "the same from each cell alone, µΩ·cm": [122, 137, 140], "the same from η of 0.2 to 0.6 eV, µΩ·cm": 137, "the same for the perfect crystal, which should give zero, µΩ·cm": 0.4, "states at the Fermi level, per eV and atom": 0.32, "the perfect crystal's states there": 0.34}}, "the methods' range, as % of their mean": 6, "the resistivity over the number of defects for each 100 of all the sites, µΩ·cm": {"r²SCAN": 24, "PBEsol": 23, "LDA": 23}, "each element's rough share of the states at the Fermi level within the atoms' spheres, in r²SCAN, %": {"Co": 80, "Si": 18, "B": 2}, "the relaxed cells, in PBEsol": {"density, g/cm³": 5.13, "the perfect crystal's density, g/cm³": 5.09, "swelling over the perfect crystal with as many sites, % by volume (unsure by 0.5 points or more)": -3.4, "the largest principal strain of any cell against the perfect crystal, at equal volumes, % (unsure by up to 2 points)": 1.5, "rms move of the atoms from their sites, Å": 0.26, "shortest and typical distance from an atom of the first element to the nearest of the second, Å": {"B–B": [3.04, 3.43], "B–Co": [1.98, 2.05], "B–Si": [2.14, 2.24], "Co–Co": [2.56, 3.51], "Co–Si": [2.18, 2.25], "Si–Si": [2.43, 2.53]}}, "the first cell": {"vectors, Å": [[5.305, -7.844, 7.922], [-10.6, -7.918, -2.723], [7.783, -7.844, -10.446]], "atoms, Å": [["B", -4.41, -12.14, -8.99], ["B", -1.3, -11.98, -9.16], ["B", -1.71, -9.59, -7.01], ["B", 1.46, -4.18, -3.62], ["B", -1.73, -17.39, 1.12], ["B", -3.61, -6.9, -4.26], ["B", -0.95, -12.13, 1.76], ["B", 0.94, -9.49, 1.13], ["B", -3.7, -3.84, -1.17], ["B", 1.48, -11.58, 3.71], ["B", 1.02, -4.03, 0.96], ["B", 1.44, -6.17, 3.59], ["Si", 1.27, -14.34, -9.28], ["Si", 3.91, -11.8, -6.54], ["Si", 3.92, -11.76, -9.25], ["Si", 6.62, -9.24, -6.54], ["Si", 6.57, -9.19, -9.15], ["Si", -1.5, -14.31, -9.21], ["Si", 1.22, -17.01, -6.61], ["Si", 3.87, -14.46, -3.94], ["Si", 3.9, -14.42, -6.54], ["Si", 6.6, -11.89, -3.89], ["Si", 6.61, -11.85, -6.53], ["Si", -1.44, -17.03, -6.58], ["Si", -1.42, -17.0, -9.23], ["Si", 1.21, -14.41, -6.58], ["Si", 3.82, -17.04, -3.92], ["Si", 6.44, -14.52, -1.16], ["Si", 6.51, -14.49, -3.89], ["Si", 9.21, -11.82, -1.15], ["Si", 9.19, -11.83, -3.85], ["Si", 1.22, -17.07, -3.9], ["Si", 6.39, -17.07, -1.17], ["Si", 3.85, -6.61, -6.52], ["Si", 9.16, -14.47, -1.2], ["Si", 1.19, -19.67, -4.03], ["Si", 3.82, -17.04, -1.2], ["Si", 1.38, -9.17, -6.53], ["Si", -1.39, -14.44, -6.6], ["Si", 1.15, -11.75, -4.0], ["Si", 1.18, -11.77, -6.58], ["Si", 3.89, -9.23, -3.85], ["Si", 3.95, -9.21, -6.48], ["Si", -4.14, -14.52, -6.54], ["Si", -4.15, -14.38, -9.16], ["Si", -1.52, -11.77, -6.8], ["Si", 1.24, -14.44, -3.94], ["Si", 3.84, -11.8, -1.27], ["Si", 3.88, -11.82, -3.86], ["Si", 6.66, -9.15, -1.2], ["Si", 6.55, -9.19, -3.83], ["Si", -1.44, -14.42, -3.97], ["Si", 1.1, -16.94, -1.25], ["Si", 4.02, -14.14, 1.46], ["Si", 3.86, -14.45, -1.19], ["Si", 6.48, -11.79, 1.22], ["Si", 6.52, -11.81, -1.29], ["Si", -1.49, -17.22, -1.12], ["Si", -1.32, -17.14, -3.85], ["Si", 1.2, -14.4, -1.2], ["Si", 1.21, -6.54, -6.44], ["Si", -6.87, -11.82, -6.54], ["Si", 9.11, -11.86, 1.47], ["Si", -3.83, -9.36, -6.74], ["Si", -4.18, -11.87, -6.72], ["Si", -1.34, -9.17, -3.85], ["Si", 1.25, -6.45, -3.83], ["Si", -1.41, -11.81, -4.09], ["Si", 1.08, -9.29, -1.12], ["Si", 1.19, -9.19, -3.94], ["Si", 3.91, -6.6, -1.12], ["Si", 3.85, -6.65, -3.75], ["Si", -4.1, -11.73, -4.1], ["Si", -1.34, -14.46, -1.15], ["Si", 1.19, -11.78, 1.5], ["Si", 1.18, -11.85, -1.22], ["Si", 4.07, -9.01, 1.37], ["Si", 3.72, -9.18, -1.2], ["Si", -3.9, -14.33, -1.32], ["Si", -3.98, -14.49, -3.96], ["Si", -1.43, -11.78, -1.51], ["Si", 1.37, -14.57, 1.49], ["Si", 3.63, -11.6, 3.86], ["Si", 3.85, -11.64, 1.33], ["Si", 6.58, -8.99, 3.97], ["Si", 6.53, -9.14, 1.39], ["Si", -1.16, -14.24, 1.5], ["Si", -6.66, -9.21, -3.91], ["Si", -3.93, -9.11, -4.16], ["Si", -1.48, -6.46, -1.46], ["Si", -1.43, -6.52, -3.97], ["Si", 1.22, -3.87, -1.33], ["Si", -3.92, -11.79, -1.34], ["Si", -1.22, -9.03, 1.33], ["Si", -1.43, -9.26, -1.3], ["Si", 1.22, -6.29, 1.33], ["Si", 1.29, -6.7, -1.19], ["Si", -6.47, -11.69, -1.45], ["Si", -6.63, -11.78, -4.01], ["Si", -3.98, -9.07, -1.45], ["Si", 1.2, -9.46, 4.13], ["Si", 3.69, -6.3, 3.81], ["Si", 3.83, -6.41, 1.33], ["Si", -4.08, -11.73, 1.23], ["Si", -1.47, -14.45, 3.96], ["Si", 4.0, -9.13, 6.47], ["Si", 3.88, -8.97, 3.91], ["Si", -4.0, -14.45, 3.76], ["Si", -3.78, -14.35, 1.23], ["Si", -1.3, -11.89, 3.92], ["Si", -9.27, -9.25, -4.11], ["Si", -6.61, -6.5, -1.44], ["Si", -6.58, -9.06, -1.43], ["Si", 3.83, -14.29, -9.23], ["Si", -3.93, -6.54, -1.34], ["Si", -1.22, -3.88, 1.26], ["Si", -1.47, -3.98, -1.53], ["Si", -9.26, -9.06, -1.45], ["Si", -3.89, -9.18, 1.25], ["Si", 6.58, -14.49, -6.58], ["Si", -1.26, -6.57, 1.29], ["Si", 9.14, -11.78, -6.37], ["Si", 1.16, -16.95, -9.21], ["Si", -3.98, -11.82, 3.77], ["Si", 6.5, -17.17, -3.86], ["Si", -1.24, -9.32, 3.88], ["Si", 9.11, -14.46, -3.7], ["Si", 1.19, -19.68, -6.6], ["Si", -6.64, -11.71, 1.15], ["Si", 3.89, -17.07, -6.66], ["Si", 6.26, -19.67, -3.9], ["Si", 3.94, -9.19, -9.14], ["Si", 9.1, -17.11, -3.88], ["Si", 1.23, -22.23, -3.86], ["Si", 11.66, -14.41, -4.01], ["Si", 3.76, -19.64, -3.9], ["Si", -1.59, -14.33, -11.8], ["Si", 1.22, -11.77, -9.22], ["Co", -0.16, -15.62, -10.56], ["Co", 2.59, -12.89, -10.75], ["Co", 5.25, -10.44, -10.56], ["Co", -0.13, -18.34, -7.88], ["Co", 2.57, -15.68, -7.93], ["Co", 5.24, -13.09, -7.87], ["Co", 8.09, -10.58, -7.95], ["Co", 2.54, -18.34, -5.32], ["Co", 5.26, -15.85, -5.27], ["Co", 7.99, -13.33, -5.27], ["Co", 5.02, -18.39, -2.5], ["Co", 7.76, -15.84, -2.5], ["Co", 10.5, -13.13, -2.53], ["Co", -2.91, -12.78, -10.25], ["Co", -2.79, -15.73, -7.92], ["Co", -0.08, -13.08, -7.94], ["Co", 2.59, -10.49, -7.87], ["Co", 5.27, -7.89, -7.8], ["Co", -0.1, -15.76, -5.23], ["Co", 2.53, -13.07, -5.24], ["Co", 5.29, -10.54, -5.18], ["Co", 0.07, -18.54, -2.4], ["Co", 2.51, -15.72, -2.52], ["Co", 5.19, -13.18, -2.54], ["Co", 7.93, -10.5, -2.52], ["Co", 4.97, -15.9, 0.43], ["Co", 7.81, -13.17, 0.06], ["Co", -5.58, -13.22, -7.8], ["Co", -2.92, -10.85, -8.4], ["Co", -2.77, -13.09, -5.37], ["Co", -0.35, -10.22, -5.55], ["Co", 2.55, -7.87, -5.15], ["Co", -2.61, -15.77, -2.52], ["Co", -0.09, -13.13, -2.64], ["Co", 2.42, -10.49, -2.56], ["Co", 5.19, -7.94, -2.43], ["Co", -0.28, -15.98, 0.4], ["Co", 2.52, -13.1, 0.15], ["Co", 5.2, -10.41, -0.01], ["Co", 5.31, -12.75, 2.89], ["Co", 7.5, -10.68, 2.86], ["Co", -5.49, -10.27, -5.51], ["Co", -2.26, -8.14, -5.6], ["Co", -5.26, -13.11, -2.67], ["Co", -2.75, -10.47, -2.76], ["Co", -0.09, -7.86, -2.58], ["Co", 2.6, -5.29, -2.4], ["Co", -2.31, -12.75, 0.29], ["Co", -0.42, -10.8, 0.24], ["Co", 2.27, -8.11, 0.43], ["Co", -2.46, -15.85, 2.45], ["Co", 0.35, -13.27, 3.11], ["Co", 2.42, -10.12, 2.43], ["Co", 5.27, -7.6, 2.71], ["Co", 5.28, -10.53, 5.02], ["Co", -8.07, -10.59, -2.56], ["Co", -5.12, -7.64, -2.91], ["Co", -3.08, -5.18, -2.95], ["Co", -5.26, -10.37, -0.11], ["Co", -2.61, -7.83, -0.03], ["Co", -0.13, -5.24, -0.17], ["Co", -5.36, -13.17, 2.41], ["Co", -2.4, -10.68, 2.34], ["Co", 0.38, -7.95, 2.66], ["Co", 2.42, -4.73, 2.31], ["Co", -2.78, -13.12, 5.16], ["Co", 0.26, -11.03, 5.39], ["Co", 2.19, -7.59, 4.9], ["Co", -5.31, -15.71, 5.09]]}, "notes_on_the_results": {"doubts": ["In the relaxation up to 9 of a cell's atoms on sites moved by over 0.6 Å, so many of its defects may have changed their form, and the name says only how they began."]}, "run_times": ["relaxations with the learned potential PET-MAD, and not DFT, 4 runs (207 atoms): 48 to 114 s each on 4 vCPUs (AMD EPYC).", "PBEsol test for moments, in VASP, 4 runs (207 atoms): 1,107 to 2,255 s each on 32 vCPUs (AMD EPYC).", "PBEsol relaxation, in VASP, 5 runs (207 atoms): 670 to 6,341 s each on 32 vCPUs (AMD EPYC, Intel Xeon).", "r²SCAN single point with optical matrix elements, in VASP, 6 runs (207 atoms): 1,421 to 4,108 s each on 32 vCPUs (AMD EPYC, Intel Xeon).", "PBEsol single point with optical matrix elements, in VASP, 6 runs (207 atoms): 939 to 2,472 s each on 32 vCPUs (AMD EPYC, Intel Xeon).", "LDA single point with optical matrix elements, in VASP, 6 runs (207 atoms): 1,078 to 2,178 s each on 32 vCPUs (AMD EPYC)."]}